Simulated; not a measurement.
{"formula": "YZn2Ga3", "space_group": "P-1", "property": "electric field gradients and quadrupole couplings", "method": {"name": "r²SCAN", "program": "dft", "known_error": "In our tests on 74 crystals, 83 quadrupole couplings of various elements lay typically 10% from the measured ones, and within 25% four times in five, though small ones can be far off."}, "notes": ["The gradients are for atoms at rest. Vzz is the tensor's principal value of largest size. A coupling is the size of eQVzz/h, for the isotope's tabulated quadrupole moment Q (Stone, IAEA, INDC(NDS)-0833, 2021). A site's number counts its element's sites in the structure's order."], "caution": "Some of these results are doubtful; see the notes after them.", "structure": {"cell": {"a": 6.121, "b": 6.079, "c": 6.135, "alpha": 83.07, "beta": 79.74, "gamma": 84.74}, "sites": [["Y", "2i", 0.2146, 0.3555, 0.2132], ["Zn", "2i", 0.0797, 0.1932, 0.7708], ["Zn", "2i", 0.4996, 0.1169, 0.8111], ["Ga", "2i", 0.1915, 0.8925, 0.4949], ["Ga", "2i", 0.2463, 0.7954, 0.9182], ["Ga", "2i", 0.334, 0.4995, 0.6544]], "relaxed_in": "r²SCAN", "starting_structure": "a calculated one from the Alexandria database"}, "values": {"sites": {"Y": {"Vzz_1e21_V_per_m2": 2.21, "asymmetry": 0.66}, "Zn1": {"Vzz_1e21_V_per_m2": -2.04, "asymmetry": 0.34, "isotope": "67Zn", "quadrupole_coupling_size_MHz": 6.01, "highest_NQR_line_MHz": 1.76}, "Zn2": {"Vzz_1e21_V_per_m2": -4.62, "asymmetry": 0.26, "isotope": "67Zn", "quadrupole_coupling_size_MHz": 13.6, "highest_NQR_line_MHz": 4.04}, "Ga1": {"Vzz_1e21_V_per_m2": -7.62, "asymmetry": 0.48, "Vzz_axis": "at 20° to its shortest bond (to Zn)", "isotope": "69Ga", "quadrupole_coupling_size_MHz": 31.5, "highest_NQR_line_MHz": 16.3}, "Ga2": {"Vzz_1e21_V_per_m2": -2.8, "asymmetry": 0.77, "Vzz_axis": "at 29° to its shortest bond (to Zn)", "isotope": "69Ga", "quadrupole_coupling_size_MHz": 11.6, "highest_NQR_line_MHz": 6.33}, "Ga3": {"Vzz_1e21_V_per_m2": -3.17, "asymmetry": 0.7, "Vzz_axis": "at 46° to its shortest bond (to Zn)", "isotope": "69Ga", "quadrupole_coupling_size_MHz": 13.1, "highest_NQR_line_MHz": 7.08}}}, "ground_state": {"method": "r²SCAN", "program": "dft", "energy_above_hull_meV_per_atom": 90, "magnetic_order": "none"}, "notes_on_the_results": {"notes": ["By Löwdin's projections, Ga1's p orbital along the axis of Vzz holds 1.01 electrons, and the two across it 0.78 each on average; Ga2's p orbital along the axis of Vzz holds 1.03 electrons, and the two across it 0.90 each on average; Ga3's p orbital along the axis of Vzz holds 0.92 electrons, and the two across it 0.84 each on average. These counts move charge from anions to cations, so they compare only between sites with like neighbours, and to about 0.03 electron. In our tests such counts followed large changes of a gradient, but not always those of about 10%.", "At Y, Zn1 and Zn2, a coarser mesh of k-points may change the gradient by up to a quarter, or by 0.04 × 10²¹ V/m² where it is small."]}, "run_times": {"this_property": ["r²SCAN single point with electric field gradients, 2 runs (12 atoms): 26 s (432 k-points) and 56 s (880 k-points) on 16 vCPUs.", "r²SCAN single point (12 atoms, 432 k-points): 35 s on 16 vCPUs (AMD EPYC).", "Together these used 31 vCPU-minutes."]}}